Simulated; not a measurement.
{"formula": "C18H20Br2N4O6", "space_group": "P-1", "property": "Bader charges", "method": {"name": "r²SCAN+rVV10, with Bader's analysis of the density", "program": "our DFT code", "known_error": "In our tests on over 100 crystals, our DFT code's and VASP's mean charges of an element differed by 0.01 e in the median, and by about 0.3 e at most, in perchlorates, where our DFT code's match a calculation with all the electrons."}, "notes": ["Sites are numbered by element in the order of the structure's list, and are given only where an element's atoms differ by 0.05 e or more.", "A Bader charge is not an oxidation state: in a salt it's usually smaller, and in an alloy it also counts how the atoms share the space.", "Our own script averages the atoms' charges, and gives any maximum of the density on a bond between two like atoms of a non-metal or metalloid to those atoms.", "The remaining notes are on the crystal's structure and ground state.", "In a crystal of molecules, the gap in r²SCAN+rVV10 was typically 35 to 45% narrower than by G₀W₀ in our tests."], "structure": {"cell": {"a": 4.923, "b": 9.835, "c": 11.162, "alpha": 113.63, "beta": 91.54, "gamma": 92.56}, "sites": [["C", "2i", 0.0281, 0.1281, 0.1937], ["C", "2i", 0.0457, 0.3114, 0.0924], ["C", "2i", 0.0539, 0.569, 0.4923], ["C", "2i", 0.0725, 0.9866, 0.3153], ["C", "2i", 0.1613, 0.0996, 0.7454], ["C", "2i", 0.2087, 0.9554, 0.8722], ["C", "2i", 0.229, 0.4372, 0.0917], ["C", "2i", 0.3011, 0.6426, 0.5795], ["C", "2i", 0.3037, 0.0713, 0.8412], ["H", "2i", 0.0998, 0.3488, 0.4868], ["H", "2i", 0.1073, 0.5445, 0.3916], ["H", "2i", 0.1439, 0.5426, 0.1516], ["H", "2i", 0.1898, 0.9668, 0.39], ["H", "2i", 0.2329, 0.4315, -0.0077], ["H", "2i", 0.3197, 0.2954, 0.2275], ["H", "2i", 0.3122, 0.927, 0.9446], ["H", "2i", 0.4355, 0.436, 0.1285], ["H", "2i", 0.4858, 0.1388, 0.891], ["H", "2i", 0.4415, 0.1875, 0.3707], ["O", "2i", 0.1712, 0.7286, 0.9713], ["O", "2i", 0.3902, 0.7648, 0.5681], ["O", "2i", 0.4078, 0.5946, 0.6541], ["N", "2i", 0.1446, 0.2462, 0.1719], ["N", "2i", 0.1648, 0.0977, 0.2849], ["Br", "2i", 0.2865, 0.2526, 0.6953]], "relaxed_in": "r²SCAN+rVV10", "starting_structure": "a measured one from the Crystallography Open Database"}, "values": {"mean_charges_e": {"C": 0.52, "H": 0.18, "O": -1.25, "N": -1.34, "Br": -0.05}, "charges_of_unlike_sites_e": {"C1": 1.0, "C2": 1.5, "C3": 0.02, "C4": 0.61, "C5": -0.09, "C6": 0.01, "C7": -0.05, "C8": 1.66, "C9": 0.01, "H1": 0.06, "H2": 0.07, "H3": 0.06, "H4": 0.09, "H5": 0.06, "H6": 0.51, "H7": 0.12, "H8": 0.07, "H9": 0.14, "H10": 0.63}, "mean_basin_volumes_Å3": {"C": 8.5, "H": 5.3, "O": 17.3, "N": 13.4, "Br": 37.1}}, "ground_state": {"method": "r²SCAN+rVV10", "program": "our DFT code", "energy_above_hull_meV_per_atom": 223, "magnetic_order": "none"}, "notes_on_the_results": {"notes": ["The remaining notes are on the crystal's structure and ground state.", "Its volume ends 6% smaller than in the measured structure from which it began. The calculation leaves out thermal and zero-point expansion."]}, "run_times": {"this_property": ["Our DFT code, r²SCAN+rVV10 single point with Bader charges (50 atoms, 84 k-points): 36 s on 16 vCPUs (AMD EPYC)."]}}